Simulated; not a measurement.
{"formula": "Mn2HfS4", "space_group": "P4_122", "property": "vacancy", "of": {"defect": "Hf vacancy", "ends_as": "Mn on Hf's site, 4.5 Å from a vacancy of Mn", "charge": 0}, "method": {"name": "r²SCAN supercell, relaxed in a fixed cell", "program": "dft", "known_error": "In 25 pure metals the vacancy's energy was 0.3 eV from the measured one on average and up to 1.1 eV off, and five vacancies other than O's in compounds with a gap were 0.2 to 1.1 eV too low; no alloy or metallic compound was checked, and of magnetic compounds only two oxides, whose O vacancies were 0.3 and 0.9 eV too high."}, "notes": ["It is in a ferrimagnetic supercell of 84 atoms that repeats every 10.5 Å.", "In the compound the chemical potential of Hf is at most its element's, and wherever it is lower, the vacancy costs less by as much.", "This functional tends to spread holes that may really be localised, with a distortion and a deep level, and no starting structure was made to localise a single one.", "Only the neutral defect was calculated, though in a crystal with a gap a charged one may cost less.", "The values leave out spin–orbit coupling.", "The remaining notes are on the crystal's structure and ground state.", "r²SCAN can choose the wrong magnetic order, or give one to a crystal that really has none."], "caution": "Some of these results are doubtful; see the notes after them.", "values": {"formation_energy_with_its_atom_put_in_its_element_eV": 6.1, "the_same_with_no_atom_moved_eV": 8.66, "element_as": "hcp Hf (space group P6_3/mmc)", "change_of_net_moment_muB": null}, "structure": {"cell": {"a": 7.448, "c": 10.478}, "sites": [["Mn", "4a", 0, 0.2459, 0], ["Mn", "4c", 0.2496, 0.2496, 0.375], ["Hf", "4b", 0.5, 0.2361, 0], ["S", "8d", 0.0125, 0.2509, 0.7547], ["S", "8d", 0.2551, 0.4858, 0.9926]], "relaxed_in": "r²SCAN", "starting_structure": "a calculated one from the Alexandria database"}, "ground_state": {"method": "r²SCAN", "program": "dft", "energy_above_hull_meV_per_atom": 20, "magnetic_order": "ferrimagnetic"}, "notes_on_the_results": {"notes": ["In the unrelaxed cell, electrons or holes crowd the bands, for which our own rough estimate has taken 0.22 eV off. Without such corrections, relaxing gains 2.68 eV.", "Relaxing moves the nearest atoms: 6 S by between 0.22 Å inwards and 0.01 Å outwards. One Mn atom moves into the empty site and leaves its own, so the defect is an antisite, 4.5 Å from a vacancy of Mn. The distances that shorten by 0.4 Å or more, to under 3.6 Å, are 1 Mn–S from 6.76 to 2.40 Å, 2 Mn–S from 5.64 to 2.48 Å and 2 Mn–S from 4.36 to 2.55 Å.", "It has a net moment of 6.00 μB. A state with another net moment lies within 0.04 eV of this one, so its moment is unsure. The crystal's gap in r²SCAN is 0.54 eV, and the vacancy leaves 4.0 holes in the valence band or near it. Electrons or holes crowd the band of so small a cell, and an estimate of that, 0.09 eV, has been taken off the energy.", "A learned potential (PET-OMat) gave DFT its first guess, and found no other low minimum by pushing the atoms around this vacancy. Nine further starting structures for DFT had a new bond or two between the vacancy's anions, or one anion moved into the empty site. Those gave no clearly lower form. The potential also relaxed nearby atoms of other elements into the empty site. Only its lowest result was a further starting structure for DFT, with one Mn moved in from 4.5 Å away, though the nearest Mn lies at 3.7 Å. That led to the lowest form. No run began with a new bond between the anions around the site that the Mn left, which might lower the form with the moved Mn. A form with the site still empty could persist behind a barrier, which wasn't calculated. Such a search can miss a still lower form. Also relaxed: the same site from its first guess, 1.33 eV higher (its largest move is S's 0.27 Å); the same site from a starting structure with an anion in the empty site, 1.74 eV higher (its largest move is S's 2.15 Å and its shortest new contact is S–S at 2.11 Å); the same site from a starting structure with bonded anions, 2.03 eV higher (its largest move is S's 0.83 Å and its shortest new contact is S–S at 2.11 Å); the same site from a starting structure with an anion in the empty site, 2.07 eV higher; the same site from a starting structure with bonded anions, 2.18 eV higher; the same site from a starting structure with bonded anions, 2.42 eV higher; the same site from a starting structure with an anion in the empty site, 2.60 eV higher; the same site from a starting structure with bonded anions, 2.62 eV higher; the same site from a starting structure with bonded anions, 4.54 eV higher. Part of that comparison is only on the relaxation's coarser k-points.", "The remaining notes are on the crystal's structure and ground state.", "Without a U, the gap in r²SCAN of a compound with moments on an open d shell can be several times too narrow."]}, "run_times": {"this_property": ["The learned potential PET-OMat, relaxations of a supercell with a vacancy (83 atoms, 1 defect position): 55 s on 16 vCPUs (AMD EPYC).", "r²SCAN relaxation in a fixed cell, 10 runs (83 atoms, 9 k-points, spin-polarised): from 4.0 min (12 steps) to 12 min (15 steps) on 16 vCPUs, summing to 83 min.", "r²SCAN single point, 4 runs (spin-polarised): from 1.7 min (83 atoms, 9 k-points) to 4.6 min (83 atoms, 30 k-points) on 16 vCPUs (Intel Xeon), summing to 11 min.", "r²SCAN single point (28 atoms, 27 k-points, spin-polarised): 1.7 min on 4 vCPUs (Intel Xeon).", "r²SCAN relaxation in a fixed cell, 3 runs (9 k-points, spin-polarised): from 4.0 min (84 atoms, 5 steps) to 14 min (83 atoms, 8 steps) on 16 vCPUs (Intel Xeon), summing to 27 min.", "r²SCAN single point, 3 runs (83 atoms, 9 k-points, spin-polarised): 6.5 to 24 min each on 4 vCPUs (Intel Xeon), summing to 47 min.", "r²SCAN single point (83 atoms, 30 k-points, spin-polarised): 31 min on 16 vCPUs (Intel Xeon).", "Together these used 44 vCPU-hours.", "Its runs, timed or not, include those on the perfect crystal, but not any shared ones behind its element's energy.", "Besides those, the learned potential PET-OMat, relaxations with an atom of another element moved into the empty site: 19 min on 16 vCPUs (AMD EPYC), for 64 vacancies at once."]}}